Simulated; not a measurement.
{"film": "amorphous In–Ga–Zn oxide (In:Ga:Zn = 2:2:1)", "defect": "one added H", "method": "Plane-wave PAW DFT in VASP 6.6.1, with the potentials In_d, Ga_d_GW, Zn, O and H, at 450 eV, in a periodic amorphous cell of about 72 metal atoms, made self-consistent at the one k-point (¼, ¼, ¼). Each run begins with a rough one in PBEsol, which in a charged cell gives a BRMIX warning, as it starts from neutral atoms. Every run is a single point at a structure that r²SCAN relaxed in our DFT code, in a cell that a learned potential had quenched. A defect's structure is a minimum from a search about one site. It needn't be the lowest there, nor its charge the stable one. The cell has one defect for about 100 O, and a uniform background cancels any charge. Its O are matched to the perfect film's by the least movement, which also names any vacant site, and a distance from the defect is from the nearest of that site and its H. r²SCAN and LAK are meta-GGAs, and HSE06 is a screened hybrid. A quadrupole coupling, as NMR sees it, is C_Q = eQV_zz/h, where V_zz is the largest principal value in size of the electric field gradient at the nucleus, with the atoms at rest and no spin. η is that tensor's asymmetry, from 0 to 1, and near 1 the sign of C_Q means little. Q is 2.85783 for ²H, −25.58 for ¹⁷O, 772 for ¹¹⁵In, 107 for ⁷¹Ga and 122 for ⁶⁷Zn, in mb (Pyykkö, Mol. Phys. 116, 1328, 2018), the last good to 8%. The cores are frozen, so their polarisation is left out. The atoms described are any H, any hydroxyl's O, the nearest metal to any H on metal and, where electrons are trapped, the nearby metal or pair of metals whose spheres gain most s electrons in r²SCAN. Beside an H, those must also match the metals that hold the electrons in our DFT code. If that leaves no O or no metal, the most changed one is added, which is that within 4 Å whose 1s level the defect moves most, up or down. In, Ga and Zn count as bonded to O within 2.65, 2.35 and 2.5 Å, and to H within 2.45, 2.2 and 2.25, and H to O within 1.3.", "film's_making": "The film is modelled by 8 cubic, periodic and stoichiometric cells of 168 atoms, with no surface and no hydrogen of their own. A learned potential cooled each from a melt, at 10 K/ps from 1,900 to 700 K, at no pressure. r²SCAN relaxed the cells to zero pressure, though a cube keeps a shear stress of about 1 GPa, and aged them: it put a vacancy (neutral, and +2) or a proton at each O, or a hydride beside each metal atom, relaxed, undid that and relaxed again, and kept any form that was over 0.04 eV lower with no O–O or metal–metal bond. A wider search can still find lower ones. A sputtered or ALD film isn't made so, and its structure may differ.", "known_errors": "Against PySCF's r²SCAN with all electrons in 11 small molecules, the gradients at In, Ga and Zn were on average 10 to 12% too small with the usual potentials, and 2 to 4% with semicore ones, which free the next s and p shells. With either they were about 4% too small at O, and 3% too large at H. In four cells of amorphous InGaZnO₄, semicore potentials raised In's by 10%, Ga's by 9% and Zn's by 4%. No value here is corrected for that. In five defects' cells with the usual potentials, a cutoff of 600 eV or four k-points moved an element's in r²SCAN by under 1% on average. No larger cell was tried, and no second code has repeated a film.", "lab_check": "Against seven measured couplings of Zn, Ga and O in crystalline oxides and hydroxides, r²SCAN's median miss was 20%, which misses our bar of 15%, LAK's 20% and HSE06's 18%. r²SCAN's were 20 to 26% too small at three Ga, 43% at the one Zn, and up to 17% too large at three O. With semicore potentials, which we tried afterwards, its median miss was 18%. We found none at In or H, or in a film.", "series": "Quadrupole couplings: added H atoms in amorphous In–Ga–Zn oxide (In:Ga:Zn = 2:2:1)", "cell": {"name": "cell 6, site 107", "atoms_with_no_defect": "In28 Ga28 Zn14 O98", "side_Å": 13.03, "film's_density_g/cm³": 5.88}, "charge": "−1", "hydrogen_is": "H on metal", "atoms_within_4_Å_of_the_defect_or_described_below,_by_their_numbers_in_this_cell,_xyz_in_Å": "H 168: 0.00 0.00 0.00; Ga 44: 1.34 0.64 -0.93; Zn 67: 0.57 -1.76 0.08; In 14: -1.69 0.31 -1.09; O 104: 2.29 -0.66 0.27; O 102: 0.14 0.34 -2.46; O 81: -1.99 -1.59 -0.04; O 107: 1.54 2.28 -0.04; O 138: -0.67 0.98 2.61; O 156: -0.06 -2.05 2.03; O 127: -1.19 2.32 -1.46; O 109: 1.73 -1.99 -1.84; O 123: -2.94 1.32 0.34; Ga 50: -1.92 -1.98 1.78; O 157: 3.02 0.85 -1.81; Zn 56: 0.24 -0.62 3.63; Ga 35: -2.18 2.99 -0.08; O 87: -2.63 -0.96 -2.50; O 151: 0.26 -3.76 -0.08; Ga 45: 3.19 -1.11 1.82; Ga 29: 2.84 2.30 1.26; Ga 46: -0.09 2.82 2.77; O 73: 1.70 2.28 2.80", "about_this_form": ["This form came from a search for H on metal, which usually isn't the lowest at this charge: in r²SCAN a hydroxyl beside a metal–metal bond is often lower."], "nuclei": [{"nucleus": "²H of atom 168", "is": "an H on metal", "neighbours_(and_how_many_O_each_metal_has)": "Ga at 1.75 Å (4 O), Zn at 1.85 Å (4 O), In at 2.04 Å (5 O); nearest O at 2.40 and 2.49 Å", "C_Q_MHz": {"r²SCAN": -0.033, "LAK": -0.035, "HSE06": -0.035}, "η": {"r²SCAN": 0.56, "LAK": 0.56, "HSE06": 0.53}}, {"nucleus": "¹⁷O of atom 107", "is": "the most changed O within 4 Å", "neighbours_(and_how_many_O_each_metal_has)": "Ga at 1.84 Å (4 O), Ga at 1.87 Å (4 O), Ga at 1.88 Å (4 O)", "from_the_defect_Å": 2.75, "in_the_perfect_film": "Ga at 1.84 Å (4 O), Ga at 1.86 Å (4 O), Ga at 1.89 Å (4 O)", "moved_from_there_Å": 0.16, "in_the_perfect_film_in_r²SCAN": {"C_Q_MHz": 4.67, "η": 0.18}, "C_Q_MHz": {"r²SCAN": 5.32, "LAK": 5.0, "HSE06": 5.49}, "η": {"r²SCAN": 0.09, "LAK": 0.1, "HSE06": 0.1}}, {"nucleus": "⁷¹Ga of atom 44", "is": "the nearest metal to an H on metal", "neighbours": "O at 1.88, 1.91, 1.97 and 2.00 Å; H at 1.75 Å; nearest metal Zn at 2.71 Å", "from_the_defect_Å": 1.75, "in_the_perfect_film": "O at 1.82, 1.84, 1.85 and 1.86 Å; nearest metal Zn at 2.75 Å", "moved_from_there_Å": 0.31, "in_the_perfect_film_in_r²SCAN": {"C_Q_MHz": -17.3, "η": 0.55}, "C_Q_MHz": {"r²SCAN": 15.7, "LAK": 15.8, "HSE06": 16.0}, "η": {"r²SCAN": 0.62, "LAK": 0.63, "HSE06": 0.62}}], "other_atoms_within_4_Å": {"columns": "the atom (and its neighbours), its distance from the defect in Å, C_Q in MHz in the perfect film in r²SCAN, the same here in r²SCAN, LAK and HSE06, and η here in r²SCAN", "rows": ["Zn 67 (4 O and 1 H, was 5 O) 1.85 -21.8 22.0 22.5 21.9 0.66", "In 14 (5 O and 1 H, was 5 O) 2.04 250 203 200 214 0.94", "O 104 (InGa2Zn) 2.40 -4.06 -4.25 -4.10 -4.40 0.67", "O 102 (In3Ga, was InGaZn) 2.49 -3.15 -3.11 -3.12 -3.07 0.51", "O 81 (InGa2) 2.55 3.63 3.64 3.34 3.86 0.78", "O 138 (Ga2Zn) 2.87 4.90 5.09 4.83 5.21 0.21", "O 156 (InGaZn2) 2.88 -3.62 -3.58 -3.48 -3.72 0.19", "O 127 (In2Ga) 2.99 5.58 4.84 4.50 5.04 0.75", "O 109 (In3Zn) 3.22 3.86 -2.10 -1.97 -2.21 0.71", "O 123 (In2Ga) 3.24 4.95 4.90 4.58 5.13 0.42", "Ga 50 (4 O) 3.28 -11.6 -11.5 -11.6 -12.1 0.44", "O 157 (InGa2) 3.63 3.71 3.79 3.61 3.89 0.55", "Zn 56 (5 O) 3.69 -9.5 8.7 8.9 8.8 0.73", "Ga 35 (4 O, was 5 O) 3.70 -10.1 -9.7 -9.9 -10.1 0.77", "O 87 (In2Ga) 3.76 4.88 5.14 4.69 5.41 0.57", "O 151 (In3Zn) 3.77 1.95 2.40 2.20 2.58 0.33", "Ga 45 (5 O) 3.84 -16.8 -16.5 -16.7 -17.2 0.81", "Ga 29 (4 O) 3.86 14.0 17.9 18.3 18.7 0.22", "Ga 46 (5 O) 3.96 13.7 15.7 15.7 16.2 0.76", "O 73 (InGa2Zn) 4.00 4.63 4.42 4.22 4.56 0.63"]}, "run_times": ["r²SCAN ground state, with core levels and field gradients, in VASP, 2 runs (168 to 169 atoms): 688 to 792 s each on 16 vCPUs (Intel Xeon).", "LAK ground state, with core levels and field gradients, in VASP (169 atoms): 942 s on 16 vCPUs (AMD EPYC).", "HSE06 ground state, with core levels and field gradients, in VASP (169 atoms): 4,316 s on 16 vCPUs (AMD EPYC)."]}